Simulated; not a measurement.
{"film": "amorphous In–Ga oxide (In:Ga = 1:2)", "defect": "one added H", "method": "Plane-wave PAW DFT in VASP 6.6.1, with the potentials In_d, Ga_d_GW, Zn, O and H, at 450 eV, in a periodic amorphous cell of about 72 metal atoms, made self-consistent at the one k-point (¼, ¼, ¼). Each run begins with a rough one in PBEsol, which in a charged cell gives a BRMIX warning, as it starts from neutral atoms. Every run is a single point at a structure that r²SCAN relaxed in our DFT code, in a cell that a learned potential had quenched. A defect's structure is a minimum from a search about one site. It needn't be the lowest there, nor its charge the stable one. The cell has one defect for about 100 O, and a uniform background cancels any charge. Its O are matched to the perfect film's by the least movement, which also names any vacant site, and a distance from the defect is from the nearest of that site and its H. r²SCAN and LAK are meta-GGAs, and HSE06 is a screened hybrid. A shift is a core electron's binding energy, as XPS sees it, less its element's mean in the perfect cell. An initial-state shift has no hole, and is that of the depth of r²SCAN's 1s level, for the metals too. A shift with the hole comes from the cost in total energy of taking an electron from one atom's O 1s, In 3d, Ga 2p or Zn 2p shell and out of the cell, while the valence electrons relax, without spin, and the atoms and the other core electrons are held. That cost less the 1s level's depth is set against its mean over eight O, or two atoms of that metal, drawn at random from the perfect cell, and the difference is added to the initial-state shift. A defect's cell is aligned with the perfect one on the levels of the half of the atoms that lie furthest from the defect. The atoms described are any hydroxyl's O, the nearest metal to any H on metal and, where electrons are trapped, the nearby metal or pair of metals whose spheres gain most s electrons in r²SCAN. Beside an H, those must also match the metals that hold the electrons in our DFT code. If that leaves no O or no metal, the most changed one is added, which is that within 4 Å whose 1s level the defect moves most, up or down. In, Ga and Zn count as bonded to O within 2.65, 2.35 and 2.5 Å, and to H within 2.45, 2.2 and 2.25, and H to O within 1.3.", "film's_making": "The film is modelled by 8 cubic, periodic and stoichiometric cells of 180 atoms, with no surface and no hydrogen of their own. A learned potential cooled each from a melt, at 10 K/ps from 1,900 to 700 K, at no pressure. r²SCAN relaxed the cells to zero pressure, though a cube keeps a shear stress of about 1 GPa, and aged them: it put a vacancy (neutral, and +2) or a proton at each O, or a hydride beside each metal atom, relaxed, undid that and relaxed again, and kept any form that was over 0.04 eV lower with no O–O or metal–metal bond. A wider search can still find lower ones. A sputtered or ALD film isn't made so, and its structure may differ.", "known_errors": "An initial-state shift can have the wrong sign beside a defect: in our first 450 or so defects, r²SCAN's hole added 0.4 to 1.0 eV at a hydroxyl, and took 0.3 to 1.0 eV from a metal with trapped electrons, 0.2 ± 0.1 from a hydride's metal and 0.1 ± 0.2 from an O beside a vacancy. Beside a charged defect that was alone, with no free carriers, the shifts would be roughly 0.2 eV higher for each positive charge and lower for each negative one, which can be 100% of them, and that isn't added. The few drawn atoms leave the zero of the shifts with a hole unsure by about 0.04 eV, or 8% of a shift of 0.5 eV. In five defects' cells, a cutoff of 600 eV or four k-points moved r²SCAN's shifts by at most 0.01 eV, or 2% of their mean size. Between gases, such shifts were within about 5% of those of PySCF with all electrons, though each metal had only two or three gases. No larger cell was tried, and no second code has repeated a film.", "lab_check": "Against hydroxyls' measured O 1s shifts in eight crystalline hydroxides and oxyhydroxides, r²SCAN's were 14% (0.16 eV) off on average, mostly too small, which passes our bar of 25%. LAK's and HSE06's were 12% off. In amorphous InGaZnO₄, ZnGa₂O₄ and ZnAl₂O₄, seven separations of O 1s from a metal's line, less the same in that metal's own oxide, were 92% (0.23 eV) off in r²SCAN, which misses that bar, though the sources themselves scatter by 0.1 to 0.3 eV. The shifts of metal–metal bonds in GaSe and InSe had the right sign and were 33% too small, but are too few for a test. No shift at a vacancy or a hydride was checked.", "series": "XPS shifts: added H atoms in amorphous In–Ga oxide (In:Ga = 1:2)", "cell": {"name": "cell 7, site 124", "atoms_with_no_defect": "In24 Ga48 O108", "side_Å": 13.11, "film's_density_g/cm³": 5.82}, "charge": "+1", "hydrogen_is": "a hydroxyl", "atoms_within_4_Å_of_the_defect_or_described_below,_by_their_numbers_in_this_cell,_xyz_in_Å": "H 180: 0.00 0.00 0.00; O 172: 0.40 -0.49 0.74; O 121: -0.10 1.74 -1.29; O 150: -1.57 -0.74 -1.44; Ga 30: 1.43 0.62 1.85; Ga 62: -0.83 -1.72 1.65; O 178: -2.47 -0.96 1.02; In 11: -0.65 0.39 -2.95; O 124: 2.50 -0.19 -1.91; O 88: 2.90 0.97 0.84; Ga 59: -1.12 -2.48 -1.75; Ga 32: -3.27 -0.26 -0.57; O 90: 0.91 2.29 2.33; O 98: -2.00 1.91 1.98; O 80: -0.89 -0.63 3.25; O 103: -1.10 -3.26 -0.04; Ga 34: 1.18 3.08 -1.49; O 81: 0.71 -2.95 2.00; In 9: -1.69 3.08 -1.12; O 179: -3.31 1.68 -0.52; O 110: 0.62 -2.97 -2.26; O 146: 1.85 -0.42 3.33; In 20: -2.81 0.15 2.77", "about_this_form": ["The film doesn't go back once this defect is undone, so its changes include a lasting rearrangement."], "atoms": [{"line": "O 1s of atom 172", "is": "a hydroxyl's O", "neighbours_(and_how_many_O_each_metal_has)": "Ga at 1.87 Å (4 O), Ga at 1.96 Å (6 O); H at 0.976 Å", "from_the_defect_Å": 0.98, "in_the_perfect_film": "Ga at 1.87 Å (4 O), Ga at 1.95 Å (6 O), In at 2.14 Å (5 O)", "moved_from_there_Å": 0.48, "initial-state_shift_in_r²SCAN_eV": 0.86, "of_which_the_change_from_the_perfect_film_eV": 0.95, "shift_with_the_hole_eV": {"r²SCAN": 1.57, "LAK": 1.67, "HSE06": 1.58}}, {"line": "Ga 2p of atom 30", "is": "the most changed metal within 4 Å", "neighbours": "O at 1.81, 1.82, 1.85 and 1.87 Å; nearest metal Ga at 3.14 Å", "from_the_defect_Å": 2.42, "in_the_perfect_film": "O at 1.81, 1.87, 1.87 and 1.89 Å; nearest metal In at 2.95 Å", "moved_from_there_Å": 0.1, "initial-state_shift_in_r²SCAN_eV": 0.1, "of_which_the_change_from_the_perfect_film_eV": 0.14, "shift_with_the_hole_eV": {"r²SCAN": 0.21, "LAK": 0.2, "HSE06": 0.24}}], "other_atoms_within_4_Å": {"columns": "the atom (and its neighbours), its distance from the defect in Å, its initial-state shift in r²SCAN, and the change in that from the perfect film, in eV", "rows": ["O 121 (In2Ga) 2.17 0.18 0.33", "O 150 (InGa2) 2.25 0.02 0.27", "Ga 62 (6 O) 2.52 -0.04 0.01", "O 178 (InGa2) 2.84 -0.67 -0.02", "In 11 (5 O, was 6 O) 3.05 -0.16 0.02", "O 124 (InGa2, was In2Ga2) 3.15 -0.58 -0.61", "O 88 (InGa2) 3.17 0.10 0.07", "Ga 59 (4 O) 3.23 0.02 0.03", "Ga 32 (5 O) 3.33 0.18 -0.01", "O 90 (Ga3) 3.39 0.23 0.02", "O 98 (In2Ga) 3.40 -0.37 0.10", "O 80 (InGa2) 3.43 -0.44 -0.17", "O 103 (Ga4) 3.44 0.97 -0.13", "Ga 34 (4 O) 3.62 -0.11 0.09", "O 81 (InGa2) 3.63 0.32 0.33", "In 9 (5 O) 3.69 0.00 0.05", "O 179 (In2Ga2) 3.75 -0.05 0.06", "O 110 (Ga3) 3.78 0.33 0.13", "O 146 (InGa2) 3.83 0.38 0.26", "In 20 (6 O) 3.95 -0.59 -0.05"]}, "initial-state_shifts_in_r²SCAN_of_the_cell's_107_O_other_than_a_hydroxyl's": {"mean_change_from_the_perfect_film_of_the_13_within_4_Å_eV": 0.05, "greatest_eV": {"here": 0.97, "at_the_same_sites_in_the_perfect_film": 1.1}, "number_over_+0.8_eV": {"here": 3, "at_the_same_sites_in_the_perfect_film": 2}}, "rough_addition_to_the_shifts_beside_the_defect_if_it_were_alone,_with_no_background_or_free_carriers,_as_a_point_charge_in_the_film's_calculated_static_permittivity_eV": 0.2, "mean_seconds_for_one_hole_on_16_vCPUs,_with_the_last_two_starting_from_r²SCAN's_orbitals": {"the start in PBEsol": 281, "r²SCAN": 478, "LAK": 578, "HSE06": 2904}, "run_times": ["r²SCAN ground state, with core levels and field gradients, in VASP, 2 runs (180 to 181 atoms): 566 to 1,198 s each on 16 vCPUs (AMD EPYC, Intel Xeon).", "single points with a core hole in r²SCAN, then LAK, then HSE06, in VASP, 2 runs (181 atoms): 4,165 to 4,320 s each on 16 vCPUs (AMD EPYC).", "LAK ground state, with core levels and field gradients, in VASP (181 atoms): 1,202 s on 16 vCPUs (AMD EPYC).", "HSE06 ground state, with core levels and field gradients, in VASP (181 atoms): 3,678 s on 16 vCPUs (AMD EPYC)."]}